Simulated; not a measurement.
{"formula": "Na2Al2O(BO3)2", "space_group": "P-31c", "property": "elastic stiffness", "method": {"name": "r²SCAN, from the stresses under small strains with the atoms relaxed, at 0 K", "program": "dft", "known_error": "In our tests of r²SCAN on semiconductors and insulators without moments, the bulk modulus was typically 6% from the measured one (167 crystals), and the shear modulus 4%, mostly too high (57)."}, "notes": ["The remaining notes are on the crystal's structure and ground state.", "The gap in r²SCAN is typically 20 to 30% too narrow, by our tests."], "caution": "Some of these results are doubtful; see the notes after them.", "values": {"bulk_modulus_GPa": null, "shear_modulus_GPa": null, "young_modulus_GPa": null, "poisson_ratio": null, "elastically_stable": null, "elastic_constants_GPa": null, "density_g_per_cm3": 2.53}, "measured": ["Measured: density 2.532 g/cm³ (trigonal, powder, calculated from X-ray cell, X-ray Rietveld refinement)."], "structure": {"cell": {"a": 4.821, "c": 15.237}, "sites": [["Na", "2a", 0, 0, 0.25], ["Na", "2b", 0, 0, 0], ["Al", "4f", "1/3", "2/3", 0.1372], ["B", "4f", "1/3", "2/3", 0.6021], ["O", "2c", "1/3", "2/3", 0.25], ["O", "12i", 0.0394, 0.3923, 0.6022]], "relaxed_in": "r²SCAN", "starting_structure": "a measured one from the Crystallography Open Database"}, "ground_state": {"method": "r²SCAN", "program": "dft", "energy_above_hull_meV_per_atom": 12, "magnetic_order": "none"}, "notes_on_the_results": {"notes": ["A strain of about 1% moves atoms by up to 0.17 Å, too far for the stresses to be taken as linear in it, so there are no reliable elastic constants. The crystal is very soft along that motion, or unstable. Atoms of the site O1, counting that element's sites in the structure's order, move furthest, one of them roughly along [120], under the strain ε₃ = +1%, ε₅ = −1.5% (x along a and y in the plane of a and b).", "A linear fit to the stresses all the same gives, in GPa, C₁₁ = 148, C₁₂ = 77.9, C₁₃ = 30.3, C₃₃ = 94.4, C₄₄ = 11.1, C₁₅ = −10.6 (atoms relaxed under strains of about 1%, x along a and y in the plane of a and b). Hill's mean of those gives a bulk modulus of 70.4 GPa and a shear modulus of 21.2 GPa. These numbers may be far off, and don't count as results."]}, "run_times": {"this_property": ["r²SCAN relaxation in a fixed cell for the elastic constants, 3 runs (26 atoms, 75 k-points, 8 steps): 4 s each on one H100 GPU, summing to 12 s.", "r²SCAN relaxation in a fixed cell for the elastic constants (26 atoms, 75 k-points, 8 steps): 16 s on 16 vCPUs (AMD EPYC).", "Together these used 4.3 vCPU-minutes and 12 s of an H100."]}}